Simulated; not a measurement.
{"what": "The least recoil energy that knocks O off a surface, as in sputtering and in the ion step of plasma atomic layer etching", "surface": "hydroxylated monoclinic HfO₂(-111), with 2.3 terminal OH and 2.3 bridging OH per nm²", "kick": "It's given to the O atom, along the outward normal.", "series": "Other records change the material, its ending, the modifier, its coverage, the kicked atoms or the angle.", "method": "Born–Oppenheimer molecular dynamics in plane-wave PAW DFT, with r²SCAN in VASP, a cutoff of 400 eV and no dipole correction. It has Γ alone, Gaussian smearing of 0.08 eV, whose free energy it follows, and the PAW files H, Hf_pv and O.", "search": "The kicked atoms are given one common velocity, and the rest start still, at 0 K. Velocity Verlet moves them on VASP's forces, with no thermostat and a time step that keeps each move under about 0.1 Å. As bonds stretch, the electrons are solved again from spin-polarised starts, and a lower state is taken. A trial near the threshold then goes back to about where that state became the lower. The energy that it still gains is added to the outward motion of the kicked atoms and their ligands. A trial ends once the leading atom has turned back, or has come clear, with whatever it carries, by 2.5 Å more than the covalent radii's sum and at least 4 Å, or by 0.8 Å less once it's over the whole slab and pulled by under 0.2 eV/Å. One that does neither in 1.6 ps or 700 steps, or that nears the slab's next image, counts as not leaving. One that is clear counts as leaving if it has energy to spare. That is its kinetic energy along the normal, less the binding that remains and the numerical drift of the total energy, of which a hot molecule, or one with atoms that weren't kicked, is charged only its rise's share. The binding comes from the slab and the fragment calculated apart, each neutral and as it stands. Kicks are tried until one that takes it off and one that doesn't lie within 6%. That assumes that a stronger kick never does less, which can fail where the atom runs into others or can take them with it. Where that seemed likely, a weaker kick was tried too.", "limits": "This is one site and one direction, and counts only the first flight. What leaves is taken to be neutral, and the electrons stay in their lowest state that was found. Their total spin is free to change, which a real flight may be too quick for, and would then cost more. There are no vibrations, which would spread the threshold, and no spin–orbit coupling, which would lower it for a heavy open-shell atom. It isn't the ion energy at which sputtering begins, since an ion passes on only part of its energy, and that has to be turned outwards.", "check_against_measurements": "Three thresholds in r²SCAN were checked against electron-beam damage. A threshold's largest part is the energy to free an atom, which was checked by 24 elements' cohesive energies, without zero-point or spin–orbit terms. In r²SCAN those are a mean of 0.36 eV (6%) off, and the differences between elements 0.51 eV (25%), of which 94% have the right sign. The three thresholds meet the marks that were set beforehand, and those differences miss theirs, of 20%. Neither check has a surface of this sort, so it's unchecked.", "slab": "Hf₃₆H₁₂O₇₈, over 131 Å². The slab was cut from the bulk crystal, with 3 trilayers, of which the lowest is held. Water was split on it, at places that were sought with the learned potential PET-MAD and ranked in r²SCAN+rVV10. Its back has the same ending, which is held too. A terminal OH can lean over to bridge two Hf at almost no change of energy, so an adsorbate can move it. On the like face of ZrO₂ every OH is bridging. Its lattice is r²SCAN+rVV10's, from our DFT code. Its free atoms were relaxed in r²SCAN in VASP, to a largest force of 0.04 eV/Å.", "threshold_in_r²SCAN": {"eV": 10.5, "between_eV": [10.4, 10.97], "found": "where the spare energy vanishes, by interpolation", "the_O_leaves_just_above_it_as": "O", "ratio_to_the_frozen_removal_energy": 1.08}, "the_kicked_atoms": {"about": "In r²SCAN, before the kick. Bonds are judged by distance, up to 1.25 times the covalent radii's sum, but none is counted between a compound's cations, and only one for an H on a non-metal. Bader's charges scatter by about 0.1 e between like atoms.", "kicked_mass_Da": 16.0, "depth_of_the_O_under_the_highest_atom_Å": 1.75, "bonds_to_the_rest_Å": {"O–Hf": [2.08, 2.12, 2.23]}, "Bader_charges_e": {"the_kicked_O": -1.31, "mean_of_the_atoms_that_hold_it": {"Hf": 2.62}}, "the_slab's_gap_on_these_k_points_eV": 4.91}, "frozen_removal_energy": {"about": "The energy to take the kicked atoms far away with every atom frozen, theirs and the slab's, as single points on the r²SCAN structure. The slab and the free atoms are each neutral, and each the lowest that a few starting spins led to. The other methods start from r²SCAN's electronic states, and only rVV10 has long-range dispersion. Nothing relaxes, so it's more than a desorption energy.", "eV": {"r²SCAN": 9.67, "r²SCAN+rVV10": 9.76, "PBEsol": 9.96, "RPBE": 8.99, "HSE06": 9.33}, "the_methods": "agree that it costs energy", "spread_eV": 0.97, "spread_%_of_r²SCAN's": 10.1, "moments_in_r²SCAN_μB": {"free O": 2, "the slab that is left": 0.0}}, "trials_in_r²SCAN": [{"kick_eV": 10.4, "outcome": "O comes clear, but would fall back", "after_fs": 86, "steps_calculated": 72, "highest_rise_Å": 4.16, "kinetic_energy_along_the_normal_eV": 0.53, "binding_that_remains_eV": 0.48, "spare_eV": -0.06, "gained_by_changes_of_spin_state_eV": 0.05, "drift_of_the_total_energy_%_of_the_kick": 1.1}, {"kick_eV": 10.97, "outcome": "O leaves", "after_fs": 70, "steps_calculated": 60, "highest_rise_Å": 4.12, "kinetic_energy_along_the_normal_eV": 1.16, "binding_that_remains_eV": 0.47, "spare_eV": 0.58, "gained_by_changes_of_spin_state_eV": 0.04, "drift_of_the_total_energy_%_of_the_kick": 1.0}, {"kick_eV": 13.84, "outcome": "O leaves", "after_fs": 45, "steps_calculated": 50, "highest_rise_Å": 4.02, "kinetic_energy_along_the_normal_eV": 4.17, "binding_that_remains_eV": 0.56, "spare_eV": 3.51, "gained_by_changes_of_spin_state_eV": 0.07, "drift_of_the_total_energy_%_of_the_kick": 0.7}], "the_slowest_flight_that_left": {"about": "In r²SCAN, after the kick of 10.97 eV. The rise, the kinetic energy and the pull are along the normal, for the centre of mass of the kicked atoms with any ligands that hung on them, less any that have broken away. Their moment is that within the PAW spheres, which hold only part of it.", "columns": ["fs", "rise_Å", "kinetic_energy_eV", "the_cell's_potential_energy_eV", "pull_back_eV_per_Å", "moment_μB"], "rows": [[4.77, 0.54, 9.73, 1.26, 4.25, 0.0], [10.07, 1.07, 7.0, 3.95, 5.55, 0.0], [15.37, 1.51, 4.65, 6.13, 4.96, 0.0], [23.38, 2.04, 2.86, 7.79, 2.38, 0.68], [32.38, 2.53, 2.18, 8.58, 1.17, 1.06], [42.88, 3.03, 1.68, 9.01, 0.81, 1.15], [54.88, 3.54, 1.35, 9.25, 0.51, 1.24], [66.88, 4.01, 1.18, 9.45, 0.24, 1.29]], "hardest_pull_eV_per_Å": 5.55, "at_a_rise_of_Å": 1.07, "as_O_comes_clear": {"angle_from_the_normal_deg": 12, "kinetic_energy_of_its_sideways_motion_eV": 0.05, "kinetic_energy_of_the_slab_eV": 0.38, "largest_move_of_an_atom_of_the_slab_Å": 0.21}}, "least_energy_of_a_particle_that_could_give_the_kick": {"about": "By the kinematics of one elastic head-on collision, from the r²SCAN threshold. They hold only for one direct hit from behind the atom, as by an electron that has crossed a thin foil, and aren't thresholds for a plasma's ions.", "an_ion_eV": {"He": 16.3, "Ne": 10.6, "Ar": 12.8, "Kr": 19.4, "Xe": 27.0}, "an_electron_keV": 71.3}, "tests_of_the_method": {"The frozen removal energy in r²SCAN on a shifted 2×2 mesh": {"eV": 9.7, "difference_eV": 0.02, "difference_%": 0.2}}, "structure": {"about": "In Å, with atoms counted from 0.", "cell": [[11.87, 0.0, 0.0], [-4.945, 11.033, 0.0], [0.0, 0.0, 25.3]], "symbols": ["H", "H", "H", "O", "O", "O", "H", "H", "H", "O", "O", "O", "O", "O", "O", "O", "O", "O", "Hf", "Hf", "Hf", "O", "O", "O", "Hf", "Hf", "Hf", "Hf", "Hf", "Hf", "O", "O", "O", "Hf", "Hf", "Hf", "O", "O", "O", "O", "O", "O", "O", "O", "O", "O", "O", "O", "O", "O", "O", "O", "O", "O", "Hf", "Hf", "Hf", "Hf", "Hf", "Hf", "O", "O", "O", "Hf", "Hf", "Hf", "O", "O", "O", "Hf", "Hf", "Hf", "O", "O", "O", "O", "O", "O", "O", "O", "O", "O", "O", "O", "O", "O", "O", "O", "O", "O", "Hf", "Hf", "Hf", "O", "O", "O", "Hf", "Hf", "Hf", "Hf", "Hf", "Hf", "O", "O", "O", "Hf", "Hf", "Hf", "O", "O", "O", "O", "O", "O", "O", "O", "O", "H", "H", "H", "O", "O", "O", "H", "H", "H"], "positions": [[0.148, 4.439, 2.0], [6.411, 8.122, 2.001], [5.751, 0.775, 2.004], [0.933, 4.409, 2.553], [7.196, 8.091, 2.554], [6.536, 0.742, 2.556], [1.708, 5.995, 2.787], [-3.897, 9.674, 2.787], [7.313, 2.317, 2.789], [2.221, 6.74, 3.193], [-3.384, 10.418, 3.194], [7.827, 3.063, 3.194], [-0.62, 7.793, 3.717], [10.59, 0.437, 3.717], [4.985, 4.115, 3.717], [4.84, 7.878, 3.891], [4.18, 0.523, 3.891], [-1.425, 4.201, 3.891], [9.5, 2.307, 4.263], [-1.71, 9.662, 4.263], [3.895, 5.984, 4.263], [2.403, 9.348, 4.307], [8.008, 5.67, 4.308], [1.743, 1.992, 4.309], [-1.849, 6.241, 4.467], [4.416, 9.918, 4.467], [3.756, 2.563, 4.468], [0.655, 3.841, 4.484], [6.92, 7.519, 4.484], [6.26, 0.164, 4.485], [-2.957, 8.05, 4.527], [8.253, 0.694, 4.528], [2.648, 4.372, 4.528], [1.168, 7.764, 4.787], [0.508, 0.409, 4.787], [6.774, 4.087, 4.787], [0.213, 5.793, 5.187], [6.478, 9.47, 5.187], [5.817, 2.116, 5.188], [-0.556, 2.245, 5.378], [5.71, 5.923, 5.378], [0.104, 9.6, 5.378], [2.897, 6.879, 5.728], [-2.708, 10.556, 5.728], [8.502, 3.201, 5.728], [-1.902, 6.449, 6.431], [4.363, 10.126, 6.431], [3.703, 2.771, 6.431], [6.61, 0.144, 6.788], [7.271, 7.499, 6.788], [1.005, 3.822, 6.788], [0.866, 7.658, 6.933], [6.471, 3.98, 6.933], [0.206, 0.303, 6.933], [-0.117, 5.653, 7.292], [5.488, 1.976, 7.293], [6.148, 9.331, 7.292], [5.995, 5.953, 7.54], [-0.27, 2.276, 7.54], [0.39, 9.631, 7.54], [4.226, 0.411, 7.615], [4.886, 7.766, 7.615], [-1.379, 4.088, 7.615], [-2.697, 10.847, 7.75], [2.908, 7.17, 7.75], [8.513, 3.492, 7.75], [9.625, 1.682, 7.684], [-1.585, 9.038, 7.684], [4.02, 5.36, 7.684], [-2.848, 7.474, 7.979], [8.362, 0.119, 7.979], [2.757, 3.797, 7.98], [8.036, 5.467, 8.35], [2.431, 9.145, 8.35], [1.771, 1.79, 8.35], [1.629, 5.631, 8.489], [7.234, 1.953, 8.489], [-3.976, 9.308, 8.489], [-1.06, 6.676, 8.839], [5.205, 10.353, 8.839], [4.545, 2.998, 8.839], [5.988, 6.211, 9.566], [0.383, 9.889, 9.566], [-0.277, 2.533, 9.566], [-2.412, 10.873, 9.919], [8.798, 3.518, 9.919], [3.193, 7.196, 9.919], [-3.18, 7.343, 10.07], [3.085, 11.021, 10.07], [2.424, 3.666, 10.07], [2.128, 9.034, 10.5], [7.733, 5.357, 10.5], [1.468, 1.679, 10.5], [-0.012, 5.072, 10.746], [6.254, 8.749, 10.746], [5.593, 1.394, 10.746], [-3.624, 9.278, 10.804], [7.586, 1.923, 10.804], [1.981, 5.6, 10.804], [-1.111, 6.888, 10.797], [5.155, 10.566, 10.797], [4.494, 3.21, 10.797], [0.901, 7.448, 10.986], [6.506, 3.77, 10.986], [0.241, 0.093, 10.986], [-1.259, 3.464, 11.015], [-0.599, 10.819, 11.015], [5.006, 7.141, 11.015], [-1.545, 8.923, 11.39], [4.059, 5.245, 11.39], [9.665, 1.567, 11.39], [-2.346, 5.343, 11.547], [3.92, 9.021, 11.547], [3.259, 1.666, 11.546], [6.683, 6.396, 12.073], [1.078, 10.073, 12.073], [0.417, 2.718, 12.073], [7.193, 7.143, 12.49], [1.588, 10.82, 12.49], [0.928, 3.465, 12.49], [7.971, 8.698, 12.728], [7.311, 1.342, 12.728], [1.705, 5.02, 12.728], [-3.12, 8.659, 13.294], [8.09, 1.303, 13.294], [2.485, 4.981, 13.294]], "held_atoms": [0, 1, 2, 3, 4, 5, 6, 7, 8, 9, 10, 11, 12, 13, 14, 15, 16, 17, 18, 19, 20, 21, 22, 23, 24, 25, 26, 27, 28, 29, 30, 31, 32, 33, 34, 35, 36, 37, 38, 39, 40, 41, 42, 43, 44], "kicked_atoms": [111], "direction_of_the_kick": [0, 0, 1], "moves_of_over_0.2_Å_by_the_end_of_the_trial_at_10.97_eV": {"O 93": [-0.06, 0.02, 0.2], "O 111": [0.34, -0.16, 4.12]}}, "run_times": ["r²SCAN relaxation in VASP (126 atoms): 654 s on 32 vCPUs (AMD EPYC).", "single point in VASP (r²SCAN), 7 runs (125 to 126 atoms): 118 to 1,272 s each on 32 vCPUs (AMD EPYC, Intel Xeon).", "single points of a free atom or molecule in VASP, in several spin states (r²SCAN) (1 atoms): 37 s on 16 vCPUs (AMD EPYC).", "a leg of a r²SCAN trajectory in VASP, 10 runs (126 atoms): 1,662 to 7,708 s each on 32 vCPUs (AMD EPYC, Intel Xeon).", "single points in VASP (r²SCAN, r²SCAN+rVV10, PBEsol, RPBE), 2 runs (125 to 126 atoms): 211 to 376 s each on 32 vCPUs (AMD EPYC, Intel Xeon).", "single points of a free atom or molecule in VASP, in several spin states (r²SCAN, r²SCAN+rVV10, PBEsol, RPBE) (1 atoms): 45 s on 16 vCPUs (AMD EPYC).", "r²SCAN single point in VASP, with Bader's charges by critic2 (126 atoms): 134 s on 32 vCPUs (Intel Xeon).", "single points in VASP (r²SCAN, HSE06), 2 runs (125 to 126 atoms): 1,081 to 1,100 s each on 32 vCPUs (AMD EPYC, Intel Xeon).", "single points of a free atom or molecule in VASP, in several spin states (r²SCAN, HSE06) (1 atoms): 55 s on 16 vCPUs (AMD EPYC)."]}